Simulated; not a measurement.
{"formula": "Mn2FePt9", "space_group": "P4/mmm", "property": "magnetic ground state among collinear orders", "method": {"name": "r²SCAN", "program": "dft", "known_error": "On metals of V to Ni other than oxides and halides in our tests, it told rightly whether a magnet has a net moment or is an antiferromagnet in 82 of 96, made strong magnets' net moments 14% too large on average, and gave moments to 13 of 22 that have no magnetic order. Its competing phases and elements may have used any of our builds. Put on one zero, their energies agreed within 0.13 meV per atom in nine of ten, but about one magnetic run in fifty ended in another state."}, "notes": ["The moments are spins alone, and a site's is that within a sphere whose radius is about 0.4 of its atom's shortest bond.", "A label such as Pt1 counts that element's sites, in the structure's order.", "The values with spin–orbit coupling rest on a further run, with no atom moved and the spins started along c. All the others leave it out.", "The polarisation is averaged over about 0.1 eV.", "Moments that are too large can reverse the polarisation's sign, as they do in iron.", "In our tests r²SCAN made most magnetic metals' net moments too large, a few by over half. A weak moment can be several times too large, and even a large one may not be real."], "caution": "Some of these results are doubtful; see the notes after them.", "values": {"magnetic_order": "ferromagnetic", "kind_of_order_is_decided_in_this_method": true, "net_moment_μB_per_formula_unit": 14.2, "magnetisation_T": 0.93, "site_moments_μB": {"Mn": 4.08, "Fe": 3.56, "Pt1": 0.35, "Pt2": 0.26, "Pt3": 0.28, "Pt4": 0.33}, "spin_polarisation_at_fermi_level_percent": 27, "with_spin_orbit": {"sizes_of_spin_moments_μB": {"Mn": 4.06, "Fe": 3.56, "Pt": 0.27}, "net_spin_moment_μB_per_formula_unit": 13.85}, "without_it_on_the_same_k_points": {"sizes_of_spin_moments_μB": {"Mn": 4.08, "Fe": 3.58, "Pt": 0.27}, "net_spin_moment_μB_per_formula_unit": 13.92}, "list_of_orders": [{"order": "parallel spins", "energy_meV_per_magnetic_atom": 0}, {"order": "spins opposed in none of the Mn–Mn pairs at 3.89 Å, all at 3.90 Å and none of the Fe–Mn pairs at 3.91 Å", "energy_meV_per_magnetic_atom": 41}, {"order": "spins opposed in all of the Mn–Mn pairs at 3.89 Å, none at 3.90 Å and all of the Fe–Mn pairs at 3.91 Å", "energy_meV_per_magnetic_atom": 43}, {"order": "Fe opposed to Mn (spins opposed in none of the Mn–Mn pairs at 3.89 Å, none at 3.90 Å and all of the Fe–Mn pairs at 3.91 Å)", "energy_meV_per_magnetic_atom": 70}]}, "structure": {"cell": {"a": 3.902, "c": 11.716}, "sites": [["Mn", "2g", 0, 0, 0.3338], ["Fe", "1a", 0, 0, 0], ["Pt", "1c", 0.5, 0.5, 0], ["Pt", "2e", 0, 0.5, 0.5], ["Pt", "2h", 0.5, 0.5, 0.332], ["Pt", "4i", 0, 0.5, 0.1637]], "relaxed_in": "r²SCAN", "starting_structure": "a calculated one from the Alexandria database"}, "ground_state": {"method": "r²SCAN", "program": "dft", "energy_above_hull_meV_per_atom": 0}, "notes_on_the_results": {"notes": ["By their coarse meshes of k-points, the list's energies can be several meV off.", "This is the lowest state found from 15 collinear starts. The list's distances and energies, per Mn or Fe atom, are from rougher runs with fewer k-points, on the structure relaxed from parallel spins. With the two compared states relaxed and with the full k-points, the best other state lies 40 meV per Mn or Fe atom higher. The list leaves out further states, from +44 up."]}}